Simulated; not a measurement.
{"formula": "MgTa2O6", "space_group": "P4_2/mnm", "property": "band gap under pressure", "method": {"name": "r²SCAN, from cells of slightly less and more volume with the shape and atoms relaxed, at 0 K", "program": "dft", "known_error": "In our tests of r²SCAN on nine mostly stiff crystals without moments, the gap's dE/d ln V was on average 1.0 eV from the measured one and its dE/dP 7 meV per GPa, though a soft crystal's error per GPa can be many times that."}, "notes": ["The slopes leave out spin–orbit coupling, which can change them.", "The remaining notes are on the crystal's structure and ground state.", "A real form can lie above another if it is made at high pressure or temperature. DFT can also misrank two forms, as r²SCAN puts rutile above anatase, and hcp Co above bcc.", "In a wide-gap oxide of Ti, V, Nb, Ta, Mo or W, the gap in r²SCAN is typically 0 to 15% below the measured edge of absorption, by our tests."], "structure": {"cell": {"a": 4.724, "c": 9.191}, "sites": [["Mg", "2a", 0, 0, 0], ["Ta", "4e", 0, 0, 0.3322], ["O", "4f", 0.3106, 0.3106, 0], ["O", "8j", 0.2977, 0.2977, 0.3244]], "relaxed_in": "r²SCAN", "starting_structure": "a measured one from the Crystallography Open Database"}, "values": {"gap_slope_with_pressure_meV_per_GPa": 16.5, "gap_slope_with_log_volume_eV": -3.21, "least_direct_gap_slope_with_log_volume_eV": -3.97, "hydrostatic_bulk_modulus_GPa": 195}, "measured": ["The measured bulk modulus is 205.8 ± 8.4 GPa, at room temperature, by x-ray diffraction under pressure (Jia et al., AIP Advances, 2020).", "Crystals usually soften as they warm, so a modulus that is measured at room temperature tends to lie below the true one at 0 K."], "ground_state": {"method": "r²SCAN", "program": "dft", "energy_above_hull_meV_per_atom": 6, "band_gap_eV": 3.4, "band_gap_with_spin_orbit_eV": 3.39, "magnetic_order": "none"}, "notes_on_the_results": {"notes": ["With 2% less and more volume (steps of 0.02 in ln V), and the shape and atoms relaxed, the pressure changes by +4.07 and −3.71 GPa, which is a bulk modulus of 195 GPa. Each 1% of volume changes a by 0.38% and c by 0.24%.", "The r²SCAN gap changes by +64 meV when squeezed and by −65 meV when stretched, so dE/d ln V is −3.21 eV and dE/dP is 16.5 meV per GPa.", "The least direct gap changes by +80 meV when squeezed and by −79 meV when stretched, so its dE/d ln V is −3.97 eV and its dE/dP is 20.4 meV per GPa.", "The remaining notes are on the crystal's structure and ground state.", "The crystal lies 6 meV per atom above another structure of this formula, one built by analogy with a form of CdTa₂O₆, in space group Pbcn."]}, "run_times": {"this_property": ["r²SCAN relaxation in a fixed cell, 5 runs (18 atoms, 192 k-points): from 8 s (2 steps) to 29 s (5 steps) on 16 vCPUs (AMD EPYC), summing to 93 s.", "r²SCAN single point with band energies, 3 runs (18 atoms, 75 k-points, bands at 32 k-points): 11 s each on 4 vCPUs (AMD EPYC), summing to 33 s.", "Together these used 27 vCPU-minutes."]}}